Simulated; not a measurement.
{"formula": "K2Pt", "space_group": "Fm-3m", "property": "dielectric response", "method": {"name": "r²SCAN perturbation theory, at 0 K", "program": "dft", "known_error": "In our tests against measurements, in r²SCAN, electronic permittivities under 5, in transition metals' compounds, were typically 10% off (4 crystals), and static ones under 20 were 4% off (85, mostly measured at room temperature)."}, "notes": ["The indices and the reflectance, at normal incidence, hold well below the gap and above the vibrations, and the polarisability is by Clausius and Mossotti's relation.", "The listed frequencies are harmonic, at Γ and transverse, with each degenerate set given once. Stability away from Γ wasn't calculated.", "The values leave out spin–orbit coupling.", "The remaining notes are on the crystal's structure and ground state.", "In an intermetallic compound, boride, carbide or silicide of a transition metal, the gap in r²SCAN can be too wide as well as too narrow.", "With spin–orbit coupling a gap in r²SCAN is usually too narrow, so it needn't be nearer the real one than the gap without."], "caution": "Some of these results are doubtful; see the notes after them.", "structure": {"cell": {"a": 7.547}, "sites": [["K", "8c", 0.25, 0.25, 0.25], ["Pt", "4a", 0, 0, 0]], "relaxed_in": "r²SCAN", "starting_structure": "a calculated one from the Materials Project"}, "values": {"static_permittivity": 7.71, "electronic_permittivity": 4.61, "ionic_permittivity": 3.11, "refractive_index": 2.15, "principal_refractive_indices": [2.146, 2.146, 2.146], "birefringence": 0.0, "reflectance_below_the_gap": 0.133, "electronic_polarisability_Å3_per_formula_unit": 14.0, "static_permittivity_tensor": [[7.71, 0, 0], [0, 7.71, 0], [0, 0, 7.71]], "electronic_permittivity_tensor": [[4.61, 0, 0], [0, 4.61, 0], [0, 0, 4.61]], "born_charges_e": [{"site": "K", "mean": 0.92}, {"site": "Pt", "mean": -1.84}], "infrared_active_frequencies_cm-1": [95], "permittivity_that_each_adds": [3.11], "other_optical_frequencies_cm-1": [119], "highest_polar_longitudinal_frequency_cm-1": 122}, "ground_state": {"method": "r²SCAN", "program": "dft", "energy_above_hull_meV_per_atom": 139, "magnetic_order": "none"}, "notes_on_the_results": {"notes": ["The k-mesh may be coarse for the vibrations. It wasn't refined further, since a small error in their forces would change the static permittivity by under 4%.", "The ions' part of the static permittivity comes from the vibration at 95 cm⁻¹, whose kinetic energy is 71% K and 29% Pt.", "The lowest optical vibration's kinetic energy is 71% K and 29% Pt, and the highest one's 100% K.", "The structure's symmetry forbids piezoelectricity.", "The remaining notes are on the crystal's structure and ground state.", "An estimate puts this formula's other structure higher. It rests on a stored DFT result in the DFT code's r²SCAN+rVV10, shifted by a fit to the scale of the DFT code's r²SCAN. Only the shift depends on a structure that a learned potential relaxed."]}, "run_times": {"this_property": ["r²SCAN DFPT Γ-point phonons, permittivity and Born charges with their ground state (3 atoms, 5×5×5 k-mesh, further k-points of its own for the field's response): 21 s on 4 vCPUs (Intel Xeon)."]}}